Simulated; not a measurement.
{"formula": "Ga2SbSe4", "space_group": "P4/nnc", "property": "point defect", "of": {"defect": "Cl on Se's site"}, "method": {"name": "HSE06 supercell at one k-point, with the atoms held where r²SCAN+rVV10 left them after a search in PBEsol, and corrected for its size", "program": "VASP 6.6.1, with our DFT code for the band gap and the permittivities, and pydefect 0.10.1 for the correction"}, "notes": ["Charges from +1 to −1 were calculated, in a supercell of 56 atoms whose images lie 10.8 Å apart. There, at one mean-value k-point, away from Γ, VASP relaxed eleven defect structures with PBEsol, and then, with r²SCAN+rVV10, the best at each charge that the defect held. A relaxation stops, often at its first step in the second functional, once it is predicted to gain under 4 meV more in the first or 8 meV in the second, and that gain is counted. One that runs out of steps may have up to 50 meV left. The size correction (after Kumagai and Oba) uses a static permittivity of 11 to 27 by axis.", "Only the nearest neighbours are listed, so longer bonds may be left out.", "The remaining notes are on the crystal's structure and ground state.", "The gap in r²SCAN+rVV10 is typically 20 to 30% too narrow, by our tests."], "caution": "Some of these results are doubtful; see the notes after them.", "values": {"host_band_gap_eV": 2.48, "stable_charges": [1, -1], "transition_levels": [{"charges": "+1/-1", "above_valence_band_eV": 1.86, "below_conduction_band_eV": 0.62}]}, "structure": {"origin_choice": 2, "cell": {"a": 7.666, "c": 12.523}, "sites": [["Ga", "4c", 0.25, 0.75, 0.75], ["Ga", "4d", 0.25, 0.75, 0], ["Sb", "4e", 0.25, 0.25, 0.128], ["Se", "16k", 0.0746, 0.585, 0.126]], "relaxed_in": "r²SCAN+rVV10", "starting_structure": "a guess, made by putting other elements into another crystal's structure, and relaxing or resizing it with learned potentials"}, "ground_state": {"method": "r²SCAN+rVV10", "program": "our DFT code", "energy_above_hull_meV_per_atom": 0, "magnetic_order": "none"}, "notes_on_the_results": {"notes": ["VASP then ran HSE06 on four of the defect's structures and on the perfect cell, with the atoms held. Those are the states that were stable in r²SCAN or might become so, and the hybrid hasn't tested any other charge. The valence-band top is the perfect cell's highest level, moved by r²SCAN's step from its k-point to the true top, and the gap of 2.5 eV is HSE06's by our DFT code. These values leave out spin–orbit coupling, which narrows the ground state's gap by 0.07 eV.", "As the Fermi level rises through the gap, the defect's charge goes from +1 to −1. (+1/−1) lies 1.86 eV above the valence-band top and 0.62 eV below the conduction-band bottom. It takes more than one electron at once (negative U), and there the charge 0 lies 0.17 eV higher.", "Counting from the valence-band top, the study from r²SCAN+rVV10's energies, in the same gap, has (+1/−1) at 1.78 eV.", "At a charge of +1, it has 2 Ga at 2.40 Å, where Se had 2 Ga at 2.42 Å and 1 Sb at 2.90 Å (of which 1 Sb is now 3.23 Å away), and lies 0.3 Å off the site. At a charge of −1, it has 1 Ga at 2.27 Å, where Se had 2 Ga at 2.42 Å and 1 Sb at 2.90 Å (of which 1 Ga is now 2.85 Å away and 1 Sb is now 3.43 Å away), and lies 0.9 Å off the site, and one Ga atom has moved 0.9 Å off its site.", "HSE06 often makes so wide a gap too narrow, by a few tenths of an eV or, in the widest, by over 2 eV, so levels may lie further from one edge or both than is given, and one just inside the true gap may be missed."], "on_the_method": {"known_error": "Twenty donors' levels were 0.13 eV from measured ones on average, but the eight deeper than 0.1 eV were 0.3 off and the worst 1.2."}}, "run_times": {"this_property": ["Our DFT code, r²SCAN single point (28 atoms, 18 k-points): 26 s on 4 vCPUs (Intel Xeon).", "Our DFT code, r²SCAN single point (28 atoms, 75 k-points): 8 s on 16 vCPUs (AMD EPYC).", "Our DFT code, r²SCAN single point with band energies (28 atoms, 18 k-points, bands at 24 k-points): 14 s on 16 vCPUs (AMD EPYC).", "Our DFT code, r²SCAN single point with band energies, 2 runs (28 atoms): 25 s (18 k-points, bands at 3 k-points) and 49 s (32 k-points, bands at 4 k-points) on 4 vCPUs (Intel Xeon).", "Our DFT code, HSE06 single point with band energies (28 atoms, 18 k-points, bands at 2 k-points): 3.5 min on 32 vCPUs (Intel Xeon).", "Our DFT code, r²SCAN DFPT Γ-point phonons, permittivity and Born charges with their ground state (28 atoms, 36 k-points, further k-points of its own for the field's response): 1.7 min on 16 vCPUs (AMD EPYC).", "pydefect, finite-size charge corrections, 28 runs: 2 to 6 s each on 4 vCPUs, summing to 92 s.", "Its runs, timed or not, include those on the perfect crystal, and the semilocal search for the defect's structures."]}}